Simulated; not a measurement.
{"formula": "HfAl2", "space_group": "P6_3/mmc", "property": "relaxed structure and ground state", "method": {"name": "r²SCAN+D4", "program": "dft", "in_general": "The crystal is relaxed with density functional theory in a plane-wave PAW code, using r²SCAN+D4, with spin. That is r²SCAN, a meta-GGA functional, with the D4 correction for dispersion forces. DFT starts from a learned potential's guess (PET-MAD or PET-OMat) where that lies near the starting structure, and from the starting structure too where the guess goes far. A few collinear magnetic orders are tried wherever a moment survives, and the relaxation keeps the starting symmetry unless such an order lowers it. All this is at 0 K, for perfectly ordered crystals, without zero-point energy, spin–orbit coupling or a Hubbard U. D4 adds an attraction between pairs of atoms, whose strength goes by their elements, their numbers of neighbours and their estimated charges, and a term for triples. For many elements the pairs' strength can change abruptly with the number of neighbours, which put steps of up to 40 meV per atom in the energies of their measured crystals as we scaled the cells. Such steps turned up with Be, Na, Mg, K, Ca, Cr, Mn, Fe, Co, Ni, Rb, Sr, Tc, Ru, Pd, In, Sn, Cs, Ba, Eu, Re, Os, Tl and Pb, though seldom with some of them. Smaller ones, of up to about 7 meV per atom, also turned up with some of the other elements, most often Mo and W."}, "structure": {"cell": {"a": 5.221, "c": 8.625}, "sites": [["Hf", "4f", "1/3", "2/3", 0.0643], ["Al", "2a", 0, 0, 0], ["Al", "6h", 0.8292, 0.6584, 0.25]], "relaxed_in": "r²SCAN+D4", "starting_structure": "a calculated one from the Materials Project", "before_relaxation": {"space_group": "P6_3/mmc", "cell": {"a": 5.221, "c": 8.656}, "sites": [["Hf", "4f", "1/3", "2/3", 0.0648], ["Al", "2a", 0, 0, 0], ["Al", "6h", 0.8293, 0.6586, 0.25]]}}, "values": {"volume_Å3_per_atom": 16.97, "density_g_per_cm3": 7.58, "formation_energy_eV_per_atom": -0.511, "band_gap_eV": 0.0, "magnetic_order": "none"}, "notes_on_the_results": {"notes": ["Relaxed HfAl₂: space group P6_3/mmc, 12 atoms in the primitive cell, 16.97 Å³ per atom, 7.58 g/cm³", "Neighbours: Hf has 12 Al (9 at 3.06 and 3 at 3.08 Å) and 4 Hf (1 at 3.20 and 3 at 3.21 Å). Al1 has 6 Al at 2.65 Å and 6 Hf at 3.06 Å [icosahedron]. Al2 has 6 Al (2 at 2.54, 2 at 2.65 and 2 at 2.68 Å) and 6 Hf (4 at 3.06 and 2 at 3.08 Å) [icosahedron].", "Formation energy: −0.511 eV per atom, from hcp Hf (space group P6_3/mmc) and fcc Al (space group Fm-3m).", "Magnetism: no moments. No lower state came from starting with parallel spins.", "Band gap (r²SCAN+D4): none, as the valence and conduction bands overlap, by at least 0.46 eV. The density of states at the Fermi level, averaged over about 0.1 eV, is 0.28 per eV per atom."]}, "run_times": {"this_calculation": ["r²SCAN+D4 single point, 5 runs (12 atoms): from 13 s (75 k-points, spin-polarised) to 29 s (600 k-points) on 4 vCPUs (AMD EPYC), summing to 99 s.", "r²SCAN+D4 relaxation (12 atoms, 245 k-points, 5 steps): 5 s on 16 vCPUs (AMD EPYC).", "r²SCAN+D4 single point with band energies, 2 runs (12 atoms, 320 k-points): 6 s (bands at 125 k-points) and 9 s (bands at 318 k-points) on 16 vCPUs (AMD EPYC).", "r²SCAN+D4 single point with band energies (12 atoms, 320 k-points, bands at 14 k-points): 17 s on 4 vCPUs (AMD EPYC).", "Together these used 13 vCPU-minutes."]}}